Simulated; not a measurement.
{"formula": "TaBr2Cl2", "space_group": "Immm", "property": "band gap", "method": {"name": "HSE06, without phonons or spin–orbit coupling, but for the values that name the coupling", "program": "dft", "known_error": "We have no test on such crystals, and in our tests on other compounds of early transition metals HSE06 was usually wider than the measured gap, mostly an edge of absorption, by 0.4 to 1.0 eV."}, "notes": ["HSE06's band edges were sought on its k-mesh, at points where the ground state's bands lie at or near their edges, and where its own levels pointed to a narrower gap. So a place that symmetry doesn't fix is usually taken from those bands, and is only rough.", "The change that spin–orbit coupling makes to the gap is from HSE06 made self-consistent with it.", "Coordinates of k are in the reciprocal axes of the conventional cell."], "values": {"band_gap_eV": 2.13, "gap_type": "indirect, but nearly direct", "valence_top_at": "near k = (0.11, 0.06, 0.5)", "conduction_bottom_at": "Γ", "least_direct_gap_eV": 2.15, "least_direct_gap_at": "Γ", "band_gap_with_spin_orbit_eV": 2.1, "least_direct_gap_with_spin_orbit_eV": 2.12}, "structure": {"cell": {"a": 7.018, "b": 8.089, "c": 9.356}, "sites": [["Ta", "4e", 0.2145, 0, 0], ["Br", "4i", 0, 0, 0.2214], ["Br", "4j", 0.5, 0, 0.1905], ["Cl", "8n", 0.2404, 0.2844, 0]], "relaxed_in": "r²SCAN+rVV10", "starting_structure": "a calculated one from the Alexandria database"}, "ground_state": {"method": "r²SCAN+rVV10", "program": "dft", "energy_above_hull_meV_per_atom": 0, "band_gap_eV": 1.42, "band_gap_with_spin_orbit_eV": 1.39, "magnetic_order": "none"}, "run_times": {"this_property": ["HSE06 single point with band energies, 2 runs (10 atoms, bands at 1 k-point): 7 s (16 k-points) and 9 s (4×4×4 k-mesh) on 16 vCPUs (AMD EPYC).", "HSE06+SOC single point with band energies (10 atoms, 16 k-points, bands at 1 k-point): 22 s on 16 vCPUs (AMD EPYC).", "Together these used 10 vCPU-minutes."]}}